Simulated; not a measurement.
{"formula": "MgIr2O6", "space_group": "P4_2/mnm", "property": "relaxed structure and formation energy", "method": {"name": "r²SCAN", "program": "Our DFT code, and our DFT code for spin–orbit coupling, in r²SCAN's locally collinear form", "known_error": "On oxides and halides in our tests, it missed measured formation enthalpies by 0.07 eV per atom and volumes by 1% on average. Its competing phases and elements may have used any of our builds. Put on one zero, their energies agreed within 0.13 meV per atom in nine of ten, but about one magnetic run in fifty ended in another state."}, "notes": ["A learned potential took the relaxation's first steps, and DFT finished it. No distortion of lower symmetry was looked for, except any that an order of spins or orbitals brings, so the crystal may be unstable against one.", "The hull is built from a list of measured and predicted phases of these elements, in the same method. Most of those were relaxed by a learned potential and then loosely by DFT, which in a few left the potential's cell as it was.", "In our tests the cohesive energies of 22 transition metals missed by 0.4 eV per atom on average, and a compound carries its elements' errors in proportion.", "A label such as O1 counts that element's sites, in the structure's order.", "The formation energy is relative to hcp Mg, fcc Ir and O₂ molecules.", "Our list of phases has no other structure of this formula, so none was compared.", "Without a U, r²SCAN can turn an insulating oxide or halide with moments into a metal.", "The magnetic orders were compared without spin–orbit coupling, which is strong on Ir, and can change which is lowest.", "r²SCAN can give a metal moments that are too large, or that the real one lacks, and can choose the wrong order."], "caution": "Some of these results are doubtful; see the notes after them.", "values": {"formation_energy_eV_per_atom": -1.348, "energy_above_hull_meV_per_atom": 0, "cohesive_energy_eV_per_atom": 5.02, "band_gap_eV": 0.0, "states_at_fermi_level_per_eV_per_atom": null, "unenhanced_sommerfeld_coefficient_mJ_per_K2_per_mol_of_atoms": null, "density_g_per_cm3": 8.84, "volume_Å3_per_atom": 10.54, "magnetic_order": "antiferromagnetic", "kind_of_order_is_decided_in_this_method": true, "net_moment_μB_per_formula_unit": 0.0, "formation_energy_with_spin_orbit_eV_per_atom": -1.377, "band_gap_with_spin_orbit_eV": 0.0, "states_at_fermi_level_with_spin_orbit_per_eV_per_atom": null, "dimensions_of_bonding": 3, "is_polar": false, "nearest_neighbours_Å": {"Ir–O": 1.92, "Mg–O": 2.0}, "neighbours": {"Mg": "6 O (2 at 2.00 and 4 at 2.02 Å) [MgO₆ octahedron, angles 78 to 102°]", "Ir": "6 O (2 at 1.92, 2 at 1.96 and 2 at 1.97 Å) [IrO₆ octahedron, angles 75 to 103°]", "O1": "2 Ir at 1.96 Å and 1 Mg at 2.00 Å", "O2": "2 Ir at 1.92 and 1.97 Å and 1 Mg at 2.02 Å"}, "shortest_distances_of_other_pairs_Å": {"Mg–Ir": 3.08, "Ir–Ir": 3.13}, "lowest_mixture_of_other_formulas": [{"formula": "IrO2", "space_group": "P4_2/mnm", "share_of_atoms": 0.667, "formation_energy_eV_per_atom": -0.949, "structure_is_from": "the Materials Project"}, {"formula": "MgO", "space_group": "Fm-3m", "share_of_atoms": 0.222, "formation_energy_eV_per_atom": -2.973, "structure_is_from": "the Materials Project"}, {"formula": "O2", "space_group": "C2/m", "share_of_atoms": 0.111, "formation_energy_eV_per_atom": -0.028, "structure_is_from": "the Materials Project"}], "energy_above_that_mixture_meV_per_atom": -52}, "structure": {"cell": {"a": 4.519, "c": 9.289}, "sites": [["Mg", "2a", 0, 0, 0], ["Ir", "4e", 0, 0, 0.3318], ["O", "4f", 0.3137, 0.3137, 0], ["O", "8j", 0.3008, 0.3008, 0.3306]], "relaxed_in": "r²SCAN", "before_relaxation": {"source": "a guess, made by putting other elements into another crystal's structure, and relaxing or resizing it with learned potentials", "space_group": "P4_2/mnm", "cell": {"a": 4.544, "c": 9.245}, "sites": [["Mg", "2a", 0, 0, 0], ["Ir", "4e", 0, 0, 0.3306], ["O", "4f", 0.3148, 0.3148, 0], ["O", "8j", 0.2986, 0.2986, 0.3295]]}}, "notes_on_the_results": {"notes": ["The values with spin–orbit coupling rest on a further run, with no atom moved and the spins started along c. All the others leave it out. In our tests on six compounds, our DFT code and VASP differed by 0.01 eV per atom on average in the coupling's effect on the formation energy. The states vary steeply with energy near the Fermi level, so their average can be far from the density at that level itself.", "Through its 6 O, Mg shares edges with 2 Ir, and corners with 8 Ir. Through its 6 O, Ir shares edges with 1 Mg and 1 Ir, and corners with 4 Mg and 4 Ir (Ir–O–Ir 130°).", "The relaxed crystal is itself among the listed phases, one built by analogy with a form of MgRu₂O₆.", "It has no gap, as the valence and conduction bands overlap, by at least 0.13 eV.", "With spin–orbit coupling any gap is at most 0.04 eV.", "By the formula's charges, its Ir has four 5d electrons, and in an octahedron spin–orbit coupling usually leaves such an ion with no moment (J = 0). So the real crystal may well have no moments on Ir, and no order of them. In our tests K₂OsBr₆ and Ba₂YIrO₆ kept their moments even with the coupling, though both are really non-magnetic (Warzanowski et al., doi:10.1103/PhysRevB.108.125120, 2023; and Hammerath et al., arXiv:1707.06027, 2017).", "Spin–orbit coupling takes its largest spin moment from 0.40 to 0.20 μB.", "The run with the coupling was started afresh, and also from larger moments. The starts ended within 0.1 meV per atom of each other, and the first is given.", "With spin–orbit coupling, Ir's spin density can point many ways within each atom, and r²SCAN has no unique form for that. The run with it takes the locally collinear form, which follows the spin's direction at each point. The gap and Ir's spin can depend strongly on that choice, and on the code. The projected form, which is our DFT code's default and takes only the spin along one axis, tends to give narrower gaps, and the multicollinear form wider ones. None is known to be the most accurate. We haven't tested this form's energies or densities of states against another code.", "No value is given for the states at the Fermi level or the Sommerfeld coefficient, since the states vary too steeply with energy there for an average to describe them."]}, "run_times": {"relaxation_and_ground_state": ["The learned potential PET-MAD, first guess at the structure, which DFT may not use (18 atoms): 9 s on 4 vCPUs (AMD EPYC).", "Our DFT code, r²SCAN single point, 7 runs (18 atoms): from 9 s (144 k-points, light settings) to 28 s (144 k-points, spin-polarised, light settings) on 4 vCPUs (AMD EPYC), summing to 2.1 min.", "Our DFT code, r²SCAN single point, 8 runs (spin-polarised): from 11 s (18 atoms, 144 k-points, light settings) to 53 s (36 atoms, 72 k-points, light settings) on 16 vCPUs, summing to 2.6 min.", "Our DFT code, r²SCAN relaxation, 5 runs (18 atoms, 192 k-points, spin-polarised, 5 steps): 13 to 22 s each on 16 vCPUs (AMD EPYC), summing to 85 s.", "Our DFT code, r²SCAN single point (18 atoms, 144 k-points, spin-polarised, light settings): 23 s on 16 vCPUs (AMD EPYC).", "Our DFT code, r²SCAN single point with band energies, 3 runs (18 atoms, 486 k-points, spin-polarised): from 24 s (bands at 24 k-points) to 43 s (bands at 379 k-points) on 16 vCPUs (AMD EPYC), summing to 1.8 min.", "Our DFT code, r²SCAN single point with band energies (18 atoms, 128 k-points, bands at 13 k-points, with the density of states on a finer mesh, spin-polarised): 2.5 min on 4 vCPUs (Intel Xeon).", "Our DFT code, r²SCAN+SOC single point with band energies, 2 runs (18 atoms, 128 k-points, bands at 13 k-points, with a search for the band edges over many further k-points, with the density of states on a finer mesh): 22 to 27 min each on 4 vCPUs (Intel Xeon).", "Together these used 5.2 vCPU-hours."]}}